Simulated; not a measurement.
{"formula": "CuIn3P2Te2", "space_group": "P-4m2", "property": "piezoelectric response", "method": {"name": "r²SCAN+rVV10, from the Berry phases and stresses of strained cells, the Born charges and the vibrations at Γ, at 0 K, with the response to a field in r²SCAN", "program": "dft", "known_error": "In our tests of r²SCAN on three crystals like wurtzite, d₃₃ was 2 to 20% from the measured one, and a soft crystal's coefficients, or those whose electrons' and atoms' parts largely cancel, can be much further off."}, "notes": ["The coefficients are the independent ones of one domain, in Voigt's notation, with x along a and y in the plane of a and b. e is for a held strain, and d for a free crystal.", "The remaining notes are on the crystal's structure and ground state.", "The ground state's two gaps alone don't show whether spin–orbit coupling has inverted the bands.", "r²SCAN+rVV10 puts Cu's and Ag's filled d levels too high, so such a compound's gap is typically 0.6 to 1.1 eV too narrow, and can close.", "With spin–orbit coupling a gap in r²SCAN+rVV10 is usually too narrow, unless the bands are inverted, so it needn't be nearer the real one than the gap without."], "caution": "Some of these results are doubtful; see the notes after them.", "structure": {"cell": {"a": 4.262, "c": 12.137}, "sites": [["Cu", "1a", 0, 0, 0], ["In", "1d", 0, 0, 0.5], ["In", "2f", 0.5, 0.5, 0.2639], ["P", "2g", 0, 0.5, 0.3817], ["Te", "2g", 0, 0.5, 0.8845]], "relaxed_in": "r²SCAN+rVV10", "starting_structure": "a calculated one, made by putting other elements into a structure from the Materials Project or the Crystallography Open Database and relaxing it with the learned potential PET-OMat"}, "values": {"largest_longitudinal_e_C_per_m2": 0.01, "largest_longitudinal_d_pC_per_N": 0.2, "largest_shear_d_pC_per_N": 0.4, "size_of_hydrostatic_d_pC_per_N": 0.0, "largest_longitudinal_g_mV_m_per_N": 1.2, "largest_thickness_coupling_k2_percent": 0.0, "largest_shear_thickness_coupling_k2_percent": 0.0, "largest_clamped_film_e31f_C_per_m2": 0.01, "largest_harvesting_figure_GPa": 0.0, "e_C_per_m2": {"e15": 0.01, "e31": 0.0}, "d_pC_per_N": {"d15": 0.4, "d31": 0.0}, "elastic_constants_GPa": {"C11": 104, "C12": 30.0, "C13": 49.4, "C33": 84.2, "C44": 35.6, "C66": 17.1}}, "ground_state": {"method": "r²SCAN+rVV10", "program": "dft", "energy_above_hull_meV_per_atom": 12, "magnetic_order": "none"}, "notes_on_the_results": {"notes": ["The longitudinal e is largest in size along (x, y, z) = (0.82, 0.00, 0.58), at +0.01 C/m². Of that, −0.79 comes from the electrons with the atoms held, and +0.80 from the atoms' shifts.", "A plate's most nearly longitudinal thickness vibration has a coupling k² of under 0.1%, however the plate is cut. A shear thickness vibration's k² is under 0.1% in any cut.", "In a film that its substrate holds in the plane, the transverse coefficient e₃₁,f, which is the charge on its faces for a stretch in the plane, is up to 0.01 C/m² in size, with the film's normal along the lattice's [110]. The harvesting figure e₃₁,f²/ε is under 0.1 GPa.", "In size, the largest longitudinal d is 0.2 pC/N, along (x, y, z) = (0.82, 0.00, 0.58). The largest voltage coefficient g of a plate with electrodes on its faces, which is d over the free crystal's permittivity, both along its normal, is 1.2 mV m/N, along (x, y, z) = (0.82, 0.00, 0.58). The largest shear coefficient of any cut is 0.4 pC/N in size, with the field along a, and the shear in a plane that contains the field. The crystal isn't polar, so an equal pressure on all sides gives no polarisation.", "No total e here reaches 0.1 C/m², and two programs' values can differ by 0.02 C/m², so e and the figures that follow from it are rough.", "Spin–orbit coupling may invert the bands, and these values, which leave it out, could then be far off."]}, "run_times": {"this_property": ["r²SCAN+rVV10 finite-difference Γ-point phonons with their ground state (8 atoms, 243 k-points): 81 s on 16 vCPUs (AMD EPYC).", "r²SCAN DFPT permittivity and Born charges with their ground state (8 atoms, 243 k-points, 1,944-point k-mesh for the density and further k-points of its own for the field's response): 49 s on 16 vCPUs (AMD EPYC).", "r²SCAN+rVV10 single point with Berry-phase polarisation (8 atoms, 484 k-points): 68 s on 4 vCPUs (AMD EPYC).", "r²SCAN+rVV10 single point with Berry-phase polarisation, 4 runs (8 atoms, 484 k-points): 33 to 44 s each on 16 vCPUs (AMD EPYC), summing to 2.6 min.", "Together these used 81 vCPU-minutes."]}}